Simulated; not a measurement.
{"formula": "CaAl2Si2O8", "space_group": "P-3c1", "property": "band gap under pressure", "method": {"name": "r²SCAN, from cells of slightly less and more volume with the shape and atoms relaxed, at 0 K", "program": "dft", "known_error": "In our tests of r²SCAN on nine mostly stiff crystals without moments, the gap's dE/d ln V was on average 1.0 eV from the measured one and its dE/dP 7 meV per GPa, though a soft crystal's error per GPa can be many times that."}, "notes": ["The remaining notes are on the crystal's structure and ground state.", "The gap in r²SCAN is typically 20 to 30% too narrow, by our tests."], "structure": {"cell": {"a": 5.111, "c": 14.725}, "sites": [["Ca", "2b", 0, 0, 0], ["Al", "4d", "1/3", "2/3", 0.1409], ["Si", "4d", "1/3", "2/3", 0.3641], ["O", "4d", "1/3", "2/3", 0.2565], ["O", "12g", 0.0135, 0.3908, 0.4034]], "relaxed_in": "r²SCAN", "starting_structure": "a calculated one from the Materials Project"}, "values": {"gap_slope_with_pressure_meV_per_GPa": 41.1, "gap_slope_with_log_volume_eV": -4.3, "least_direct_gap_slope_with_log_volume_eV": -4.3, "hydrostatic_bulk_modulus_GPa": 105}, "measured": ["Measured on CaAl2Si2O8 (anorthite, P-1): bulk modulus 84.2 GPa (298 K, adiabatic, Voigt-Reuss-Hill average).", "Measured on CaAl2Si2O8 (anorthite, P-1): bulk modulus 84.2 GPa (single crystal, 298 K, adiabatic).", "Measured on CaAl2Si2O8 (Ca-feldspar, P-1): bulk modulus 85 GPa."], "ground_state": {"method": "r²SCAN", "program": "dft", "energy_above_hull_meV_per_atom": 1, "band_gap_eV": 5.51, "magnetic_order": "none"}, "notes_on_the_results": {"notes": ["With 2% less and more volume (steps of 0.02 in ln V), and the shape and atoms relaxed, the pressure changes by +2.21 and −1.97 GPa, which is a bulk modulus of 105 GPa. Each 1% of volume changes a by 0.28% and c by 0.44%.", "The r²SCAN gap changes by +86 meV when squeezed and by −86 meV when stretched, so dE/d ln V is −4.30 eV and dE/dP is 41.1 meV per GPa.", "The gap stays direct, so the least direct gap has nearly the same slope."]}, "run_times": {"this_property": ["r²SCAN relaxation in a fixed cell, 5 runs (26 atoms, 144 k-points): from 6 s (2 steps) to 20 s (6 steps) on 16 vCPUs, summing to 61 s.", "r²SCAN single point with band energies, 3 runs (26 atoms, 36 k-points, bands at 14 k-points): 17 s each on 4 vCPUs (Intel Xeon), summing to 51 s.", "Together these used 20 vCPU-minutes."]}}